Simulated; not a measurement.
{"formula": "Sr2NdSbO6", "space_group": "P2_1/c", "property": "Raman spectrum", "method": {"name": "harmonic modes at Γ, from force constants, Born charges and Raman tensors by perturbation theory in r²SCAN, with Placzek's formula for a powder's areas at 532 nm and 300 K, off resonance", "program": "Our DFT code, with our own scripts for the modes, their symmetries and their areas", "known_error": "In our tests on 40 insulators, half of 110 measured Raman lines were met within 1.4%, and nine in ten within 7%; the line of largest area was the one that is measured strongest in 8 of 10 crystals (whose spectra we took from memory), and no efficiency was set against a measured one."}, "notes": ["Strongest means of largest area. Widths aren't calculated, and a narrow line may stand taller.", "Only a few kinds of bond are examined in naming a mode's motion, so it may also stretch others.", "Our tests of these vibrations against measurement had no crystal with a partly filled 4f shell in the core.", "The values leave out spin–orbit coupling.", "The remaining notes are on the crystal's structure and ground state.", "Nd is calculated as trivalent, with its 4f electrons held in the core, so their moment and levels are left out. Its PAW file is pslibrary's, regenerated with an added f projector that was set by agreement with VASP.", "The gap in r²SCAN is usually too narrow, but the 4f levels that are left out, above all Pr's and Tb's, can really lie inside a wide gap, and make the real one narrower still.", "The ground state's values with spin–orbit coupling are our DFT code's without it, plus the changes that VASP finds in r²SCAN, since our DFT code can't add it with our PAW files that hold 4f electrons in the core."], "caution": "The crystal's structure or ground state is in some doubt; see the notes after the results.", "values": {"lines_allowed_by_symmetry": 24, "strongest_line_cm-1": 718, "strongest_line_percent_of_area": 31, "strongest_line_efficiency_1e-9_per_cm_per_sr": 100, "total_efficiency_1e-9_per_cm_per_sr": 320, "lines": [{"frequency_cm-1": 106, "symmetry": "Ag", "area_percent_of_strongest": 2, "kinetic_energy_and_motion": "Sr 88%"}, {"frequency_cm-1": 112, "symmetry": "Ag", "area_percent_of_strongest": "<1", "kinetic_energy_and_motion": "Sr 54%, O 46%"}, {"frequency_cm-1": 113, "symmetry": "Bg", "area_percent_of_strongest": 1, "kinetic_energy_and_motion": "Sr 87%"}, {"frequency_cm-1": 121, "symmetry": "Ag", "area_percent_of_strongest": 2, "kinetic_energy_and_motion": "Sr 91%"}, {"frequency_cm-1": 138, "symmetry": "Bg", "area_percent_of_strongest": 1, "kinetic_energy_and_motion": "Sr 76%, O 24%"}, {"frequency_cm-1": 144, "symmetry": "Bg", "area_percent_of_strongest": 10, "kinetic_energy_and_motion": "Sr 87%"}, {"frequency_cm-1": 156, "symmetry": "Bg", "area_percent_of_strongest": 8, "kinetic_energy_and_motion": "O 67%, Sr 33%; turns SbO₆ groups"}, {"frequency_cm-1": 177, "symmetry": "Ag", "area_percent_of_strongest": 19, "kinetic_energy_and_motion": "Sr 51%, O 49%"}, {"frequency_cm-1": 178, "symmetry": "Bg", "area_percent_of_strongest": 13, "kinetic_energy_and_motion": "O 98%; turns SbO₆ groups"}, {"frequency_cm-1": 203, "symmetry": "Ag", "area_percent_of_strongest": 8, "kinetic_energy_and_motion": "O 88%; turns SbO₆ groups"}, {"frequency_cm-1": 252, "symmetry": "Bg", "area_percent_of_strongest": 3, "kinetic_energy_and_motion": "O 88%; turns SbO₆ groups"}, {"frequency_cm-1": 261, "symmetry": "Ag", "area_percent_of_strongest": 16, "kinetic_energy_and_motion": "O 97%; turns SbO₆ groups"}, {"frequency_cm-1": 345, "symmetry": "Ag", "area_percent_of_strongest": 4, "kinetic_energy_and_motion": "O 99%; bends SbO₆ groups"}, {"frequency_cm-1": 367, "symmetry": "Bg", "area_percent_of_strongest": 1, "kinetic_energy_and_motion": "O 98%; bends SbO₆ groups"}, {"frequency_cm-1": 394, "symmetry": "Bg", "area_percent_of_strongest": 8, "kinetic_energy_and_motion": "O 99%; bends SbO₆ groups"}, {"frequency_cm-1": 400, "symmetry": "Ag", "area_percent_of_strongest": 6, "kinetic_energy_and_motion": "O 100%; bends SbO₆ groups"}, {"frequency_cm-1": 402, "symmetry": "Ag", "area_percent_of_strongest": 26, "kinetic_energy_and_motion": "O 100%; bends SbO₆ groups"}, {"frequency_cm-1": 433, "symmetry": "Bg", "area_percent_of_strongest": 12, "kinetic_energy_and_motion": "O 100%; bends SbO₆ groups"}, {"frequency_cm-1": 545, "symmetry": "Ag", "area_percent_of_strongest": 22, "kinetic_energy_and_motion": "O 100%; stretches Sb–O antisymmetrically"}, {"frequency_cm-1": 553, "symmetry": "Bg", "area_percent_of_strongest": 36, "kinetic_energy_and_motion": "O 100%; stretches Sb–O antisymmetrically"}, {"frequency_cm-1": 556, "symmetry": "Ag", "area_percent_of_strongest": 17, "kinetic_energy_and_motion": "O 100%; stretches Sb–O antisymmetrically"}, {"frequency_cm-1": 668, "symmetry": "Bg", "area_percent_of_strongest": "<1", "kinetic_energy_and_motion": "O 99%; stretches Sb–O antisymmetrically"}, {"frequency_cm-1": 709, "symmetry": "Bg", "area_percent_of_strongest": "<1", "kinetic_energy_and_motion": "O 100%; stretches Sb–O symmetrically"}, {"frequency_cm-1": 718, "symmetry": "Ag", "area_percent_of_strongest": 100, "kinetic_energy_and_motion": "O 100%; stretches Sb–O symmetrically"}], "optical_modes_by_where_symmetry_allows_them": {"Raman": "12Ag + 12Bg", "infrared": "17Au + 16Bu"}, "mean_electronic_permittivity": 3.78}, "structure": {"cell": {"a": 5.883, "b": 6, "c": 10.21, "beta": 124.8}, "sites": [["Sr", "4e", 0.2612, 0.0418, 0.75], ["Nd", "2a", 0, 0, 0], ["Sb", "2d", 0.5, 0, 0.5], ["O", "4e", 0.1817, 0.0314, 0.2716], ["O", "4e", 0.2735, 0.6894, 0.045], ["O", "4e", 0.3669, 0.2281, 0.0513]], "relaxed_in": "r²SCAN", "starting_structure": "a calculated one from the Open Quantum Materials Database"}, "ground_state": {"method": "r²SCAN", "program": "our DFT code", "energy_above_hull_meV_per_atom": 0, "magnetic_order_without_4f_moments": "none"}, "notes_on_the_results": {"notes": ["In the vibration at 718 cm⁻¹, with the largest move of an atom taken as 0.1 Å, the first-order changes of length include +0.09 to +0.10 Å for Sb–O (1.99 to 2.00 Å long), −0.10 to −0.08 Å for Nd–O (2.33 to 2.35 Å long) and −0.03 to 0.00 Å for Sr–O (2.52 to 2.99 Å long, and changing most at 2.54).", "For the three strongest lines, the sites with at least 15% of the kinetic energy are: O2 (38%), O1 (32%) and O3 (30%) in the Ag line at 718 cm⁻¹; O3 (57%) and O2 (43%) in the Bg line at 553 cm⁻¹; O1 (49%), O2 (35%) and O3 (16%) in the Ag line at 402 cm⁻¹. An element's sites are numbered in the structure's order.", "A separate calculation of its harmonic spectrum, by frozen waves, found no imaginary mode at its own wavevectors.", "The remaining notes are on the crystal's structure and ground state.", "Learned potentials relaxed some other structures of this formula and put them higher, and DFT didn't calculate them, so one may still be lower."]}, "run_times": {"this_property": ["Our DFT code, r²SCAN DFPT Γ-point phonons, permittivity and Born charges with their ground state (20 atoms, 36 k-points, 144-point k-mesh for the field's response in a reduced basis): 10 min on 16 vCPUs (AMD EPYC).", "Our DFT code, r²SCAN DFPT Raman tensors and χ⁽²⁾ with their ground state (20 atoms, 18 k-points, 144-point k-mesh for the field's response in a reduced basis): 25 min on 16 vCPUs (Intel Xeon).", "Together these used 9.5 vCPU-hours."]}}